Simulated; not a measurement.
{"property": "core-level binding energies and their shifts (XPS)", "surface": "hydroxylated α-Al₂O₃(0001), with 15.3 bridging OH per nm²", "species": "AlMe2Cl (chlorodimethylaluminium), adsorbed whole. Its Al is bonded to 1 O of the surface. It accepts 2 hydrogen bonds.", "structure_from": "r²SCAN+rVV10 in our DFT code relaxed it, after a search with a learned potential. It's the lowest structure found in which the adsorbate stays whole, and its reactions, which may lead lower, weren't searched for. In that functional it lies at -2.02 eV from the clean slab and the free adsorbate.", "series": ["Core levels after adsorption of the methylaluminium chlorides on hydroxylated α-Al₂O₃(0001), with 15.3 bridging OH per nm², changing the number of Cl", "Core levels after adsorption of compounds of Al on hydroxylated α-Al₂O₃(0001), with 15.3 bridging OH per nm², changing the ligands", "Core levels after adsorption of the compounds MMe2Cl on hydroxylated α-Al₂O₃(0001), with 15.3 bridging OH per nm², changing the central atom M", "Core levels after adsorption of AlMe2Cl on hydroxylated crystalline oxides, changing the oxide", "Core levels after adsorption of AlMe2Cl on hydroxylated Al₂O₃, changing its form and face", "Core levels after adsorption of AlMe2Cl on the metals, nitrides and oxides that meet in selective deposition, changing the surface", "Core levels after adsorption of AlMe2Cl on α-Al₂O₃(0001), changing how the surface is ended"], "slab": "The slab was cut from the bulk crystal, with 4 Al–O₃–Al layers, of which the lowest is held. Each outer Al was replaced by three H. Its back is bare and relaxed. Here its cell has 50 Al, 84 O, 27 H, 2 C and Cl in all, on 1.37 nm², which makes 0.73 of the added species per nm².", "definition": "A binding energy is the energy that takes one electron out of that atom's core shell, with the other electrons relaxed and the nuclei held, as in the main line of an X-ray photoelectron spectrum (XPS). It counts from the clean face's vacuum level, with the substrate's own lines held where they are on the clean face, as spectra are aligned in practice. A measured spectrum counts from the sample's Fermi level, and so lies several eV lower, so it's the distances between the lines here, the substrate's included, that compare with one. A shift is this line less the other, so that a positive one is a higher binding energy. Its initial-state part is the change in the depth of the shell's Kohn–Sham level without a hole, and its final-state part is the rest, which is negative where the hole is better screened. Satellites, multiplets and vibrations are left out.", "method": "Plane-wave PAW DFT in VASP 6.6.1, in r²SCAN, HSE06 and PBEsol, all on that one structure, with a cutoff of 450 eV, real-space projectors, Gaussian smearing of 0.05 eV, the Γ point, and the Coulomb kernel cut off across the vacuum. The PAW files are Al_GW, O, H, C and Cl_GW. Each energy is the difference of two self-consistent total energies, with and without the hole (ΔSCF). The hole is spherical and has no spin, and the rest of the core is frozen. The runs have no spin. The electron leaves the slab. Our own classical correction turns the thin slab, with a hole in every cell, into a thick solid with one hole. It treats the hole as a charge in a layered dielectric (after Komsa and Pasquarello, Phys. Rev. Lett. 110, 095505, 2013), whose permittivity is the slab's own answer to a field in r²SCAN. With a hole the bands' fillings are held, with few or no empty bands, so VASP's warnings of too few bands and of their order are expected. The energy is minimised until a step gains under 3 meV, or for at most 16 steps (twice, if those still gain over 30), in PBEsol from the ground state's orbitals, and then in each other functional from the last one's. That aims at the state which grows out of the ground state, though where the hole pulls an empty level down, electrons can drift into it. Charges are Bader's, from critic2, and count the hole's own. They're only a rough guide to a shift, since a hole makes its atom's basin swell, and the border between two atoms of one element moves easily. So a species' gain of Bader electrons overstates what the hole draws from the slab, most of all where its atom is bonded to the surface. A bond here is a distance within about 0.4 Å of the sum of two covalent radii.", "scale": "The calculation gives only differences, so each functional is made to match one measured line of each element, which no shift depends on: Al 2p3/2 at 72.7 eV from the Fermi level in aluminium (as given by Preobrajenski et al., 2021), with HSE06 made to match r²SCAN on AlCl3 gas instead; Cl 2p3/2 at 207.39 eV in HCl gas (as given by Beach, 1985); C 1s at 290.84 eV in CH4 gas (as given by Wang and Chong, 2025); O 1s at 539.9 eV in H2O gas (as given by Ozaki et al., 2016). ", "known_errors": "Our lab check was on OH, water and small molecules on oxides, half of them on TiO₂. r²SCAN missed 14 measured shifts between two lines of one element in one sample by 0.30 eV on average, or 11% of their mean size (HSE06 by 0.31 eV and PBEsol by 0.29 eV), and by 1.1 at most, and had the right sign in 14 of the 14 of 0.2 eV or more. It missed 4 distances between lines of unlike elements by 0.34 eV on average, or 0.16% (HSE06 by 0.26 eV and PBEsol by 0.53 eV), and by 0.5 at most. That met our own marks. It had no case like this one, with such a species on this sort of substrate, so these values' errors may be larger. The scale of Al is set in a metallic crystal, and carries over to other materials less well. On such scales r²SCAN's binding energies of gases were off from measurements by -0.1 to +0.1 eV for Sn, -1.2 to -0.3 eV for Ti, -1.1 to -0.3 eV for Cr, +0.3 to +0.4 eV for Fe and +0.2 to +0.9 eV for Co (at most 0.3%), and no other element was tested. A distance between such a line and another element's has that error too, and shifts between like compounds should be surer. On the molecules by which we chose the PAW files, r²SCAN's shifts differed on average from those of all-electron PySCF, whose whole core relaxes, by 0.15 eV for Al (6%; 6 molecules; 0.09 eV in the final-state part alone), 0.09 eV for Cl (3%; 7 molecules; 0.03 eV in the final-state part alone), 0.05 eV for C (1%; 10 molecules; 0.03 eV in the final-state part alone) and 0.03 eV for O (2%; 8 molecules; 0.05 eV in the final-state part alone). In tests on a few insulators and semiconductors, a line moved by 0.03 eV on average and 0.16 at most with the holes twice as far apart, at the same coverage (21 holes, in PBEsol); by 0.03 eV on average and 0.10 at most with a thicker slab (9 holes, in PBEsol); by 0.01 eV on average and 0.08 at most with a finer k-mesh (15 holes, in PBEsol); by 0.03 eV on average and 0.13 at most with a cutoff of 600 eV and exact projectors (9 holes, in r²SCAN). Between our thin slabs of one compound, the distance of the substrate's own lines from each other varies by up to about 0.4 eV (0.7 in SrTiO₃). No shift of a surface species from a free molecule was checked against measurements, and such a one also has the error of the face's vacuum level. The lines are for this coverage, and include the field of the species in the other cells. In three PBEsol tests outside metals, a quarter of the coverage moved a line by 0.14 to 0.37 eV, or 14 to 27% of the species' change to the vacuum level. A line also depends on its structure: bonds 0.02 Å shorter moved one molecule's Hf 4f by 0.22 eV.", "substrate": {"about": "Its own lines are of a hole on one atom near the clean slab's middle, which is only 4 Å under its outermost atoms, moved by their initial-state shifts to the mean of that element's atoms there.", "binding_energy_eV": {"Al 2p3/2": {"r²SCAN": 77.52, "HSE06": 77.42, "PBEsol": 77.28}, "O 1s": {"r²SCAN": 534.24, "HSE06": 534.16, "PBEsol": 534.34}}, "standard_deviation_of_those_atoms'_levels_in_r²SCAN_eV": {"Al": 0.13, "O": 0.04}, "electronic_permittivity_in_the_slab's_middle_in_r²SCAN": 3.1, "change_of_the_vacuum_level_from_the_clean_face's_in_r²SCAN_eV": 1.13}, "lines": [{"line": "Al 2p3/2", "atom": "Al1", "which_is": "Al in AlMe2Cl, bonded to 2 C and Cl, and to O of the surface", "atoms_like_it_with_itself": 1, "bond_lengths_ang": {"C": [1.97, 1.98], "Cl": [2.23], "surface O": [1.9]}, "height_over_the_clean_face's_outermost_heavy_atom_ang": 2.0, "binding_energy_eV": {"r²SCAN": 77.55, "HSE06": 77.47, "PBEsol": 77.43}, "shifts": [{"from": "the substrate's own line", "eV": {"r²SCAN": 0.03, "HSE06": 0.06, "PBEsol": 0.15}, "initial-state_part_in_r²SCAN_eV": -0.13, "final-state_part_in_r²SCAN_eV": 0.16}, {"from": "free AlMe2Cl's Al bonded to 2 C and Cl", "eV": {"r²SCAN": -2.91, "HSE06": -2.96, "PBEsol": -2.94}, "initial-state_part_in_r²SCAN_eV": -1.83, "final-state_part_in_r²SCAN_eV": -1.08}], "in_r²SCAN": {"bader_charge_without_and_with_the_hole_e": [2.35, 2.48], "species'_gain_of_bader_electrons_with_the_hole": 0.17, "correction_for_the_hole's_images_already_included_eV": 2.51}}, {"line": "Cl 2p3/2", "atom": "Cl2", "which_is": "Cl in AlMe2Cl, bonded to Al", "atoms_like_it_with_itself": 1, "bond_lengths_ang": {"Al": [2.23]}, "hydrogen_bonds": ["accepted from O, 2.56 Å from the H", "accepted from O, 2.23 Å from the H"], "height_over_the_clean_face's_outermost_heavy_atom_ang": 2.7, "binding_energy_eV": {"r²SCAN": 202.75, "HSE06": 202.69, "PBEsol": 202.8}, "shifts": [{"from": "free AlMe2Cl's Cl bonded to Al", "eV": {"r²SCAN": -2.6, "HSE06": -2.64, "PBEsol": -2.57}, "initial-state_part_in_r²SCAN_eV": -1.59, "final-state_part_in_r²SCAN_eV": -1.01}], "in_r²SCAN": {"bader_charge_without_and_with_the_hole_e": [-0.83, 0.0], "species'_gain_of_bader_electrons_with_the_hole": 0.1, "correction_for_the_hole's_images_already_included_eV": 2.55}}, {"line": "C 1s", "atom": "C3", "which_is": "C in AlMe2Cl, bonded to 3 H and Al", "atoms_like_it_with_itself": 2, "bond_lengths_ang": {"H": [1.1, 1.1, 1.1], "Al": [1.97]}, "height_over_the_clean_face's_outermost_heavy_atom_ang": 2.7, "binding_energy_eV": {"r²SCAN": 287.38, "HSE06": 287.38, "PBEsol": 287.48}, "shifts": [{"from": "free AlMe2Cl's C bonded to 3 H and Al", "eV": {"r²SCAN": -2.53, "HSE06": -2.56, "PBEsol": -2.51}, "initial-state_part_in_r²SCAN_eV": -1.63, "final-state_part_in_r²SCAN_eV": -0.9}], "in_r²SCAN": {"bader_charge_without_and_with_the_hole_e": [-0.72, -1.37], "species'_gain_of_bader_electrons_with_the_hole": 0.09, "range_of_the_like_atoms'_initial-state_shifts_from_this_one_eV": [0.0, 0.14], "correction_for_the_hole's_images_already_included_eV": 2.57}}, {"line": "O 1s", "atom": "O4", "which_is": "surface O bonded to H and 2 Al, and to Al of the species", "atoms_like_it_with_itself": 1, "bond_lengths_ang": {"H": [0.99], "Al": [1.91, 2.14], "species Al": [1.9]}, "hydrogen_bonds": ["donated to O, 1.97 Å from the H", "donated to O, 2.08 Å from the H"], "height_over_the_clean_face's_outermost_heavy_atom_ang": 0.1, "binding_energy_eV": {"r²SCAN": 536.47, "HSE06": 536.39, "PBEsol": 536.4}, "shifts": [{"from": "the substrate's own line", "eV": {"r²SCAN": 2.23, "HSE06": 2.23, "PBEsol": 2.06}, "initial-state_part_in_r²SCAN_eV": 1.74, "final-state_part_in_r²SCAN_eV": 0.49}], "in_r²SCAN": {"bader_charge_without_and_with_the_hole_e": [-1.56, -0.96], "correction_for_the_hole's_images_already_included_eV": 2.28}}], "agreement_of_the_functionals": {"shifts_whose_sign_they_agree_on": 4, "shifts_whose_sign_they_disagree_on": 0, "other_shifts_within_0.1_eV_of_zero_in_one_or_more": 1, "their_mean_span": "0.09 eV, or 4% of the shifts' mean size"}, "clean_face's_top_atoms'_binding_energies_in_r²SCAN_eV": ["O bonded to H and 2 Al, 0.0 Å deep: 535.89", "Al bonded to 6 O, 0.9 Å deep: 77.47", "Al bonded to 6 O, 1.2 Å deep: 77.80", "O bonded to 4 Al, 2.2 Å deep: 534.48"], "structure": {"about": "In Å, with z along the outward normal. The atoms with lines are numbered, and the rest of the species and the slab's nearest atoms follow.", "cell_ang": [[12.576, 0.0, 0.0], [-6.288, 10.891, 0.0], [0.0, 0.0, 21.0]], "atoms": ["Al1 0.00 0.00 0.00", "Cl2 1.06 -1.82 0.74", "C3 0.98 1.54 0.73", "O4 0.26 -0.15 -1.88", "C -1.82 -0.22 0.74", "H -1.64 -0.13 1.82", "H -2.28 -1.20 0.60", "H -2.57 0.55 0.51", "H 0.47 2.49 0.55", "H 2.02 1.64 0.40", "H 1.03 1.42 1.81", "H 1.03 0.45 -2.04", "Al 0.58 -1.71 -2.93", "H -2.27 -0.29 -1.18", "H 1.39 2.60 -1.19", "Al -1.27 0.41 -3.28", "H 2.21 -2.06 -1.17", "O -1.34 1.83 -1.99", "H -0.19 -3.00 -1.15", "H 3.30 0.02 -1.18", "O -2.39 -0.55 -2.11", "O -0.80 -1.19 -4.14", "O 1.68 -0.73 -4.16", "O 2.12 -2.18 -2.12", "O -0.55 -2.79 -2.02", "O 2.99 0.30 -2.04", "O 1.25 2.51 -2.13", "O -0.04 1.51 -4.17", "H -2.15 2.30 -1.77", "H -2.68 -2.64 -1.98", "H -4.68 -1.51 -1.19", "H -3.81 2.16 -1.97", "O -4.40 1.39 -2.01", "O 3.76 2.96 -2.03", "Al -0.29 2.99 -2.92"]}, "run_times": ["the ground state of a slab in VASP, in PBEsol and then r²SCAN and then HSE06, with its answer to a field (164 atoms): 2,137 s on 16 vCPUs (AMD EPYC).", "a core hole of a slab in VASP, in PBEsol and then r²SCAN and then HSE06, 4 runs (164 atoms): 782 to 1,265 s each on 16 vCPUs (AMD EPYC, Intel Xeon)."]}